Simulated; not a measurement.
{"formula": "V3Sb2", "space_group": "C2/m", "property": "electric field gradients and quadrupole couplings", "method": {"name": "r²SCAN", "program": "dft", "known_error": "In our tests on 74 crystals, none a known magnet or with a U, 83 quadrupole couplings lay typically 10% from the measured ones, but small ones can be far off, and in four salts with nearly degenerate d orbitals Fe's Mössbauer splittings were mostly 1.6 to 3 times too large."}, "notes": ["The gradients are for atoms at rest. Vzz is the tensor's principal value of largest size. A coupling is the size of eQVzz/h, for the isotope's tabulated quadrupole moment Q (Stone, IAEA, INDC(NDS)-0833, 2021). A site's number counts its element's sites in the structure's order.", "Spin–orbit coupling is left out, which can move the gradients at and beside Sb. In our tests it moved some heavy elements' by next to nothing, and Bi's in Bi₂Se₃ by over half.", "The gradients are those of the magnetic state, whose order, uneven filling of the orbitals or slight distortion can give a site a gradient or an asymmetry that the structure's symmetry forbids. Where it makes a site's atoms differ, the largest is given. An NQR line leaves out the hyperfine field of that order, which would split it.", "The remaining notes are on the crystal's structure and ground state.", "A non-collinear magnetic order, of which none was calculated, may be lower.", "r²SCAN can give a metal moments that are too large, or that the real one lacks, and can choose the wrong order.", "r²SCAN's large moments on V made several metals' volumes over 5% too large in our tests."], "caution": "Some of these results are doubtful; see the notes after them.", "structure": {"cell": {"a": 9.501, "b": 5.849, "c": 7.317, "beta": 112.96}, "sites": [["V", "4i", 0.0916, 0, 0.3485], ["V", "8j", 0.1464, 0.2471, 0.6768], ["Sb", "4i", 0.1646, 0, 0.0071], ["Sb", "4i", 0.393, 0, 0.6665]], "relaxed_in": "r²SCAN", "starting_structure": "a calculated one from the Materials Project"}, "values": {"sites": {"V1": {"Vzz_1e21_V_per_m2": -2.68, "asymmetry": 0.43, "isotope": "51V", "quadrupole_coupling_size_MHz": 3.37, "highest_NQR_line_MHz": 0.708}, "V2": {"Vzz_1e21_V_per_m2": -3.51, "asymmetry": 0.28, "isotope": "51V", "quadrupole_coupling_size_MHz": 4.41, "highest_NQR_line_MHz": 0.937}, "Sb1": {"Vzz_1e21_V_per_m2": -20.7, "asymmetry": 0.64, "Vzz_axis": "at 38° to its shortest bond (to V)", "isotope": "121Sb", "quadrupole_coupling_size_MHz": 272, "highest_NQR_line_MHz": 76.5}, "Sb2": {"Vzz_1e21_V_per_m2": -4.94, "asymmetry": 0.52, "Vzz_axis": "at 36° to its shortest bond (to V)", "isotope": "121Sb", "quadrupole_coupling_size_MHz": 64.8, "highest_NQR_line_MHz": 18.6}}}, "ground_state": {"method": "r²SCAN", "program": "dft", "energy_above_hull_meV_per_atom": 36, "magnetic_order": "ferrimagnetic"}, "notes_on_the_results": {"notes": ["By Löwdin's projections, Sb1's p orbital along the axis of Vzz holds 1.35 electrons, and the two across it 1.17 each on average; Sb2's p orbital along the axis of Vzz holds 1.29 electrons, and the two across it 1.28 each on average. These counts move charge from anions to cations, so they compare only between sites with like neighbours, and to about 0.03 electron. In our tests an imbalance of under 0.2 electron followed the gradient poorly.", "At V1 and V2, a coarser mesh of k-points may change the gradient by up to a quarter, or by 0.04 × 10²¹ V/m² where it is small.", "The remaining notes are on the crystal's structure and ground state.", "The crystal's relaxation began in space group R-3m with 10 atoms in the primitive cell, and didn't keep that symmetry.", "Learned potentials relaxed some other structures of this formula and put them higher, and DFT didn't calculate them, so one may still be lower."]}, "run_times": {"this_property": ["r²SCAN single point with electric field gradients, 2 runs (10 atoms, spin-polarised): 84 s (980 k-points) and 3.2 min (2,160 k-points) on 16 vCPUs (AMD EPYC).", "r²SCAN single point (10 atoms, 486 k-points, spin-polarised): 39 s on 16 vCPUs (AMD EPYC).", "Together these used 83 vCPU-minutes."]}}